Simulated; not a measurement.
{"formula": "RaCd2Sb2", "space_group": "P-3m1", "property": "spin–orbit splittings at the band edges", "method": {"name": "r²SCAN with spin–orbit coupling", "program": "our DFT code", "known_error": "In our tests on 11 semiconductors with no atom heavier than tellurium, r²SCAN's split-off energies were typically 5% under the measured ones (in Carrier and Wei, arXiv:cond-mat/0403409), while its gaps are usually too narrow, and its spin splittings have had only one test against measurement (Sakano et al., arXiv:1205.3005)."}, "notes": ["The bands, and so the gap, were made self-consistent with spin–orbit coupling, with no atom moved.", "The remaining notes are on the crystal's structure and ground state.", "Nearly all the compounds of Ra from which the hull is built are copies of like elements' compounds, so a missing competing phase is likelier than usual.", "With spin–orbit coupling a gap in r²SCAN+rVV10 is usually too narrow, so it needn't be nearer the real one than the gap without."], "caution": "The crystal's structure or ground state is in some doubt; see the notes after the results.", "structure": {"cell": {"a": 4.819, "c": 8.304}, "sites": [["Ra", "1a", 0, 0, 0], ["Cd", "2d", "1/3", "2/3", 0.3708], ["Sb", "2d", "1/3", "2/3", 0.7294]], "relaxed_in": "r²SCAN+rVV10", "starting_structure": "a guess, made by putting other elements into another crystal's structure, with its cell estimated from like compounds, by learned potentials and a fit to DFT's volumes"}, "values": {"r²SCAN_gap_without_the_coupling_eV": 0.23, "r²SCAN_gap_with_the_coupling_eV": 0.0}, "ground_state": {"method": "r²SCAN+rVV10", "program": "our DFT code", "energy_above_hull_meV_per_atom": 9, "magnetic_order": "none"}, "repeats": [{"of": "a study of the band edges with spin–orbit coupling", "report": ["VASP calculated the crystal again in r²SCAN with spin–orbit coupling, self-consistently and with no atom moved. VASP's levels were taken at the k-points of our DFT code's edges. The bands without the coupling are our DFT code's.", "Band gap with the coupling: none, or under 0.05 eV. So the crystal has no band edges to tell of in this functional."]}], "notes_on_the_results": {"notes": ["With the coupling any gap is under 0.05 eV in this functional, so there are no band edges to tell of.", "HSE06 with the coupling keeps a gap, of 0.24 eV.", "The remaining notes are on the crystal's structure and ground state.", "The crystal lies 9 meV per atom above another structure of this formula, one built by analogy with a form of BaZn₂Sb₂, in space group Pnma.", "In r²SCAN+rVV10, a gap as narrow as this crystal's is often half the real one, or less."]}, "run_times": {"this_property": ["Our DFT code, r²SCAN single point, 2 runs (5 atoms): 8 s (75 k-points) and 26 s (288 k-points) on 4 vCPUs (Intel Xeon).", "Our DFT code, r²SCAN single point with band energies, 4 runs (5 atoms, 196 k-points): from 12 s (bands at 13 k-points) to 27 s (bands at 125 k-points) on 4 vCPUs (Intel Xeon), summing to 84 s.", "Our DFT code, r²SCAN+SOC single point with band energies (5 atoms, 144 k-points, with a search for the band edges over many further k-points): 71 s on 16 vCPUs (Intel Xeon).", "Together these used 27 vCPU-minutes."]}}